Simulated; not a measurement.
{"case": "F as an interstitial at the interface of Si₀.₅Ge₀.₅ on Si(001)", "method": "The results below are calculated by density functional theory, and not measured. Each follows the name of its functional. The learned potential PET-MAD relaxed 205 starting structures. From its lowest, the roomiest holes and displacements of the best, r²SCAN in our DFT code (PAW, 500 eV, Gaussian smearing of 0.1 eV) relaxed 40 to 0.02 eV/Å on a shifted 3×3 k-mesh, and gave the listed sites' values on 7×7. The cell keeps the clean superlattice's size. HSE06, also in our DFT code, ran on the whole cell at r²SCAN's structures. Its value is its difference from r²SCAN on 3×3, added to r²SCAN's. Taking that on 2×2 instead moves the energies and shifts that are given by up to 0.01 eV. Band edges are the bulk crystal's in the same functional, placed in the cell by the potential at its atoms. For the lower density, only each region's lowest site, and any undistorted rival of a distorted one, were relaxed again by r²SCAN in a wider cell, with spin where they had it and values on 4×4. The meshes leave a change of under about 0.03 eV between the densities unresolved. A site has spin only where a moment is given. Nothing has spin–orbit coupling.", "check_against_measurements": "Eight partition energies, of B, P and As between Si or Ge and SiGe and of Be and Zn at junctions on GaAs and InP, were compared with values worked out from measured concentrations, after scaling to the measured alloy where that differed. r²SCAN had the preferred side right in all eight and missed them by 0.05 eV (root mean square), and HSE06 by 0.07 eV, against 0.12 eV for guessing no preference. Arsenic was tested only against Ge, and the values on Si are means over two ordered alloys, of which that with 25% Ge gave P no preference. No measurement tested the segregation energies to the interface itself, the shifts, the offsets, any interstitial, any other dopant or host, or any other sort of junction.", "numerical_checks": "In 13 cases at such junctions, r²SCAN single points in VASP came within 0.02 eV of our DFT code's for one segregation energy each and any shift, and a finer k-mesh moved those by up to 0.02 eV. A longer search found no lower site for that energy. In eight more, with Li, Na, Cu, Br, Tl, Pb, Sc and Cd, r²SCAN in VASP came within 0.03 eV.", "limits": "This is one ordered interface at 0 K, with one dopant atom in each cell. It has no steps, dislocations, vacancies, clusters or second phases, which can dominate a real sample, and nothing tests whether so much of the dopant would dissolve.", "interface": "Calculated figures here are r²SCAN's, unless another method is named. The cell is a coherent (001) superlattice of 27 Å of Si and 28 Å of Si₀.₅Ge₀.₅, in the diamond structure, at r²SCAN's lattice constant of Si (a = 5.444 Å). The Si₀.₅Ge₀.₅ is compressed by 1.9% in the plane. The Si₀.₅Ge₀.₅ is an ordered stand-in for the random alloy, in which every atom has two Ge and two Si neighbours. The atoms and the period were relaxed in r²SCAN from the ideal lattice's sites. No intermixed or stepped interface was tried, and there are no dislocations.", "definitions": "The segregation energy is that of the cell with F on the lowest site found at the interface, less that with it on the lowest found in one side's interior, both as an interstitial. It is negative where the dopant prefers the interface, which reaches from about 2.7 Å under the boundary to 2.8 Å over it. The boundary is the height at which Si, below, meets Si₀.₅Ge₀.₅. The energies in sites count from that lowest site at the interface. Every cell is neutral and has one dopant, so in an interior too the dopants form a sheet. Its carriers can pass to the other side, 1 to 2 nm away, so that reference isn't a bulk crystal's at a set Fermi level. The shift is the rise that the dopant gives to the bands of Si₀.₅Ge₀.₅ against those of Si, from the electrostatic potential at each side's deep atoms, followed along its slope to the boundary. Only one of the cell's two interfaces is doped. An offset is the edge of Si₀.₅Ge₀.₅ less that of Si. F was also tried in place of Ge or Si, with DFT only where the potential put that near the lowest. Sites that replace different atoms are compared at the chemical potentials that the crystals Si and SiGe set.", "warnings": ["The alloy is one ordered arrangement. In r²SCAN two such alloys on Si departed from a steady trend with Ge by about 0.1 eV in the conduction offset and 0.06 eV in donors' energies, so smaller values needn't have a random alloy's sign."], "dopant_density_in_1e14_per_cm2": 1.69, "segregation_energy_eV": {"from the interior of Si": {"r2SCAN": -0.03, "HSE06": -0.02}, "from the interior of Si₀.₅Ge₀.₅": {"r2SCAN": 0.03, "HSE06": -0.09}}, "band_offset_shift_eV": {"r2SCAN": null, "HSE06": null}, "lowest_site_at_the_interface": {"relaxed_in": "r2SCAN", "place": "the interface", "sort": "as an interstitial", "height_over_the_boundary_A": 0.4, "neighbours": "2 Si at 1.76 to 1.79 Å"}, "partition_energy_eV": {"inside Si₀.₅Ge₀.₅ less inside Si": {"r2SCAN": -0.06, "HSE06": 0.06}}, "band_offsets_eV": {"r2SCAN": {"clean": {"valence": 0.33, "conduction": 0.1}}, "HSE06": {"clean": {"valence": 0.38, "conduction": 0.08}}}, "at_a_lower_density_in_r2SCAN": {"dopant_density_in_1e14_per_cm2": 0.84, "segregation_energy_eV": {"from the interior of Si": 0.0, "from the interior of Si₀.₅Ge₀.₅": 0.07}, "band_offset_shift_eV": null, "neighbours_at_the_interface": "2 Si at 1.76 to 1.78 Å"}, "sites": [{"relaxed_in": "r2SCAN", "place": "the interior of Si", "sort": "as an interstitial", "height_over_the_boundary_A": -13.9, "neighbours": "2 Si at 1.75 to 1.78 Å", "counts_as_the_interface": false, "energy_eV": {"r2SCAN": 0.03, "HSE06": 0.02}}, {"relaxed_in": "r2SCAN", "place": "the interface", "sort": "as an interstitial", "height_over_the_boundary_A": -3.0, "neighbours": "2 Si at 1.75 to 1.78 Å", "counts_as_the_interface": true, "energy_eV": {"r2SCAN": 0.03}, "band_offset_shift_eV": {"r2SCAN": null}}, {"relaxed_in": "r2SCAN", "place": "the interface", "sort": "as an interstitial", "height_over_the_boundary_A": -2.4, "neighbours": "2 Si at 1.76 to 1.78 Å", "counts_as_the_interface": true, "energy_eV": {"r2SCAN": 0.01, "HSE06": 0.0}, "band_offset_shift_eV": {"r2SCAN": null, "HSE06": null}}, {"relaxed_in": "r2SCAN", "place": "the interface", "sort": "as an interstitial", "height_over_the_boundary_A": -1.0, "neighbours": "2 Si at 1.76 to 1.78 Å", "counts_as_the_interface": true, "energy_eV": {"r2SCAN": 0.01}, "band_offset_shift_eV": {"r2SCAN": null}}, {"relaxed_in": "r2SCAN", "place": "the interface", "sort": "as an interstitial", "height_over_the_boundary_A": 0.4, "neighbours": "2 Si at 1.76 to 1.79 Å", "counts_as_the_interface": true, "energy_eV": {"r2SCAN": 0.0, "HSE06": 0.0}, "band_offset_shift_eV": {"r2SCAN": null, "HSE06": null}}, {"relaxed_in": "r2SCAN", "place": "the interior of Si₀.₅Ge₀.₅", "sort": "as an interstitial", "height_over_the_boundary_A": 13.5, "neighbours": "1 Si at 1.77 Å", "counts_as_the_interface": false, "energy_eV": {"r2SCAN": -0.03, "HSE06": 0.09}}, {"relaxed_in": "r2SCAN", "place": "the interior of Si₀.₅Ge₀.₅", "sort": "as an interstitial", "height_over_the_boundary_A": 13.7, "neighbours": "2 Si at 1.76 to 1.79 Å", "counts_as_the_interface": false, "energy_eV": {"r2SCAN": 0.06}}], "change_in_an_electrons_potential_energy": {"about": "In r²SCAN, with the dopant on that lowest site: the median over the other atoms in slices of 4 Å, against the deep atoms of Si.", "height_over_the_boundary_A": [-26, -22, -18, -14, -10, -6, -2, 2, 6, 11, 14, 18, 22, 26], "eV": [0.0, 0.01, 0.02, 0.02, -0.01, -0.09, -0.3, -0.36, -0.21, -0.14, -0.09, -0.06, -0.04, -0.01]}, "why_null": ["For r²SCAN's shift, HSE06's shift, the lower density's shift and a shift in sites: the doped cell has a partly filled band or bent bands, so that the shift depends on where it's read."], "structures": {"about": "Cartesian positions in Å, both relaxed in r²SCAN. The doped one has the lowest site at the interface, and began from PET-MAD's relaxed structure. Atoms count from 1.", "cell": [[7.6995, 0.0, 0.0], [0.0, 7.6995, 0.0], [0.0, 0.0, 55.3415]], "boundary_z": 27.25, "clean": ["Si 0.008 -0.029 0.707", "Si 3.858 3.821 0.707", "Si 3.843 0.025 0.694", "Si -0.007 3.874 0.694", "Si 1.928 0.006 2.065", "Si 5.778 3.856 2.066", "Si 5.772 -0.008 2.053", "Si 1.922 3.841 2.052", "Si 1.918 1.927 3.427", "Si 5.767 5.777 3.427", "Si 1.932 5.771 3.414", "Si 5.782 1.921 3.414", "Si 3.852 1.925 4.776", "Si 0.003 5.775 4.775", "Si 3.846 5.772 4.788", "Si -0.003 1.922 4.788", "Si 0.001 -0.004 6.144", "Si 3.850 3.846 6.144", "Si 3.849 0.001 6.142", "Si -0.001 3.851 6.142", "Si 1.925 0.000 7.505", "Si 5.775 3.850 7.505", "Si 5.774 -0.003 7.503", "Si 1.924 3.847 7.503", "Si 1.923 1.924 8.866", "Si 5.773 5.774 8.866", "Si 1.926 5.773 8.864", "Si 5.775 1.923 8.864", "Si 3.850 1.924 10.226", "Si 0.000 5.773 10.226", "Si 3.849 5.773 10.227", "Si -0.001 1.924 10.227", "Si -0.001 -0.002 11.588", "Si 3.850 3.848 11.588", "Si 3.849 -0.001 11.588", "Si 0.000 3.849 11.588", "Si 1.924 -0.001 12.949", "Si 5.774 3.849 12.949", "Si 5.774 -0.001 12.949", "Si 1.925 3.848 12.949", "Si 1.925 1.923 14.311", "Si 5.774 5.773 14.311", "Si 1.924 5.774 14.310", "Si 5.774 1.924 14.310", "Si 3.849 1.923 15.672", "Si 0.000 5.773 15.672", "Si 3.849 5.774 15.672", "Si 0.000 1.924 15.672", "Si -0.001 -0.001 17.032", "Si 3.849 3.849 17.032", "Si 3.850 -0.002 17.034", "Si 0.000 3.848 17.034", "Si 1.923 -0.001 18.394", "Si 5.773 3.849 18.393", "Si 5.775 0.000 18.395", "Si 1.925 3.849 18.395", "Si 1.925 1.923 19.755", "Si 5.775 5.773 19.755", "Si 1.924 5.775 19.757", "Si 5.774 1.925 19.757", "Si 3.849 1.922 21.118", "Si -0.001 5.772 21.118", "Si 3.851 5.778 21.116", "Si 0.001 1.928 21.116", "Si -0.003 0.002 22.472", "Si 3.847 3.852 22.472", "Si 3.852 -0.001 22.485", "Si 0.003 3.849 22.485", "Si 1.917 -0.001 23.833", "Si 5.768 3.848 23.833", "Si 5.782 0.004 23.846", "Si 1.932 3.854 23.846", "Si 1.929 1.919 25.195", "Si 5.779 5.769 25.195", "Si 1.922 5.784 25.208", "Si 5.772 1.934 25.208", "Si 3.844 1.901 26.567", "Si -0.007 5.751 26.567", "Si 3.858 5.804 26.553", "Si 0.008 1.955 26.553", "Ge -0.032 0.011 27.934", "Ge 3.818 3.860 27.934", "Si 3.875 -0.005 27.949", "Si 0.025 3.845 27.950", "Ge 1.940 -0.030 29.343", "Ge 5.789 3.819 29.343", "Si 5.756 0.026 29.358", "Si 1.906 3.877 29.358", "Ge 1.954 1.942 30.748", "Ge 5.804 5.792 30.748", "Si 1.897 5.758 30.763", "Si 5.746 1.907 30.763", "Si 3.866 1.905 32.169", "Si 0.016 5.754 32.169", "Ge 3.832 5.799 32.154", "Ge -0.018 1.949 32.154", "Ge -0.024 -0.017 33.567", "Ge 3.826 3.833 33.566", "Si 3.870 0.018 33.569", "Si 0.020 3.867 33.569", "Ge 1.945 -0.023 34.973", "Ge 5.794 3.827 34.972", "Si 5.754 0.022 34.976", "Si 1.905 3.871 34.975", "Ge 1.948 1.946 36.379", "Ge 5.797 5.796 36.379", "Si 1.903 5.756 36.381", "Si 5.753 1.907 36.381", "Si 3.869 1.906 37.788", "Si 0.018 5.756 37.787", "Ge 3.828 5.797 37.785", "Ge -0.021 1.948 37.785", "Ge -0.023 -0.020 39.192", "Ge 3.827 3.830 39.192", "Si 3.869 0.020 39.192", "Si 0.019 3.870 39.192", "Ge 1.945 -0.021 40.598", "Ge 5.796 3.829 40.598", "Si 5.754 0.021 40.598", "Si 1.904 3.871 40.598", "Ge 1.945 1.948 42.004", "Ge 5.796 5.797 42.004", "Si 1.904 5.756 42.004", "Si 5.754 1.906 42.004", "Si 3.869 1.907 43.410", "Si 0.019 5.756 43.410", "Ge 3.827 5.797 43.410", "Ge -0.023 1.947 43.411", "Ge -0.022 -0.021 44.818", "Ge 3.828 3.829 44.817", "Si 3.868 0.021 44.815", "Si 0.018 3.871 44.815", "Ge 1.948 -0.020 46.224", "Ge 5.796 3.830 46.224", "Si 5.752 0.021 46.221", "Si 1.903 3.870 46.221", "Ge 1.945 1.949 47.629", "Ge 5.793 5.799 47.630", "Si 1.904 5.755 47.627", "Si 5.754 1.905 47.627", "Si 3.870 1.909 49.033", "Si 0.019 5.759 49.032", "Ge 3.825 5.792 49.036", "Ge -0.024 1.943 49.036", "Ge -0.018 -0.023 50.448", "Ge 3.832 3.826 50.448", "Si 3.865 0.022 50.433", "Si 0.016 3.872 50.433", "Ge 1.954 -0.016 51.854", "Ge 5.804 3.833 51.854", "Si 5.746 0.018 51.839", "Si 1.897 3.869 51.839", "Ge 1.939 1.957 53.259", "Ge 5.790 5.806 53.259", "Si 1.906 5.749 53.245", "Si 5.756 1.899 53.244", "Si 3.875 1.930 54.652", "Si 0.025 5.780 54.653", "Ge 3.818 5.765 54.668", "Ge -0.032 1.915 54.668"], "doped": ["Si 0.059 -0.020 0.600", "Si 3.909 3.830 0.600", "Si 3.894 0.034 0.586", "Si 0.044 3.884 0.586", "Si 1.979 0.020 1.954", "Si 5.829 3.870 1.954", "Si 5.823 0.005 1.941", "Si 1.973 3.855 1.941", "Si 1.968 1.942 3.313", "Si 5.818 5.792 3.313", "Si 1.983 5.786 3.299", "Si 5.833 1.936 3.299", "Si 3.903 1.944 4.657", "Si 0.054 5.794 4.657", "Si 3.897 5.792 4.670", "Si 0.047 1.942 4.670", "Si 0.052 0.017 6.022", "Si 3.901 3.866 6.022", "Si 3.899 0.023 6.019", "Si 0.049 3.872 6.020", "Si 1.976 0.025 7.379", "Si 5.825 3.875 7.379", "Si 5.824 0.023 7.377", "Si 1.975 3.872 7.377", "Si 1.974 1.950 8.736", "Si 5.823 5.800 8.736", "Si 1.977 5.799 8.734", "Si 5.826 1.949 8.734", "Si 3.900 1.954 10.092", "Si 0.051 5.804 10.091", "Si 3.899 5.804 10.094", "Si 0.050 1.954 10.093", "Si 0.050 0.030 11.449", "Si 3.900 3.880 11.450", "Si 3.900 0.031 11.451", "Si 0.050 3.881 11.448", "Si 1.974 0.035 12.807", "Si 5.825 3.885 12.807", "Si 5.825 0.034 12.807", "Si 1.974 3.885 12.806", "Si 1.973 1.961 14.164", "Si 5.825 5.810 14.165", "Si 1.974 5.810 14.165", "Si 5.826 1.961 14.164", "Si 3.899 1.967 15.518", "Si 0.050 5.814 15.525", "Si 3.899 5.815 15.520", "Si 0.050 1.966 15.524", "Si 0.049 0.041 16.881", "Si 3.899 3.891 16.876", "Si 3.899 0.044 16.873", "Si 0.050 3.891 16.884", "Si 1.978 0.048 18.234", "Si 5.820 3.895 18.237", "Si 5.820 0.049 18.235", "Si 1.979 3.896 18.239", "Si 1.979 1.971 19.596", "Si 5.816 5.824 19.590", "Si 1.981 5.826 19.592", "Si 5.819 1.972 19.598", "Si 3.898 1.970 20.963", "Si 0.048 5.842 20.929", "Si 3.900 5.825 20.961", "Si 0.050 1.986 20.943", "Si 0.046 0.060 22.295", "Si 3.896 3.898 22.321", "Si 3.902 0.047 22.329", "Si 0.050 3.926 22.282", "Si 1.957 0.049 23.669", "Si 5.837 3.924 23.658", "Si 5.841 0.055 23.681", "Si 1.959 3.932 23.669", "Si 1.912 1.984 25.000", "Si 5.855 5.829 25.043", "Si 1.944 5.843 25.056", "Si 5.883 1.995 25.016", "Si 3.888 2.418 26.135", "Si 0.043 5.768 26.443", "Si 3.908 5.958 26.344", "Si 0.056 1.977 26.455", "Ge 0.018 0.003 27.834", "Ge 3.865 4.102 27.827", "Si 3.929 -0.349 28.165", "Si 0.073 3.865 27.840", "Ge 1.909 -0.136 29.367", "Ge 5.838 3.796 29.237", "Si 5.891 -0.084 29.383", "Si 1.949 3.864 29.254", "Ge 2.019 1.916 30.652", "Ge 5.894 5.685 30.752", "Si 1.908 5.659 30.762", "Si 5.788 1.873 30.671", "Si 3.919 1.871 32.093", "Si 0.069 5.678 32.194", "Ge 3.880 5.754 32.099", "Ge 0.035 1.930 32.062", "Ge 0.027 -0.035 33.501", "Ge 3.876 3.787 33.510", "Si 3.920 -0.015 33.498", "Si 0.071 3.793 33.555", "Ge 1.998 -0.049 34.906", "Ge 5.835 3.779 34.929", "Si 5.803 -0.005 34.907", "Si 1.965 3.822 34.932", "Ge 2.007 1.904 36.331", "Ge 5.848 5.766 36.308", "Si 1.955 5.725 36.311", "Si 5.797 1.863 36.331", "Si 3.921 1.870 37.739", "Si 0.071 5.728 37.715", "Ge 3.879 5.773 37.716", "Ge 0.029 1.915 37.723", "Ge 0.029 -0.052 39.125", "Ge 3.879 3.806 39.124", "Si 3.921 -0.013 39.134", "Si 0.070 3.844 39.120", "Ge 1.995 -0.047 40.531", "Ge 5.848 3.808 40.526", "Si 5.807 -0.006 40.531", "Si 1.955 3.849 40.525", "Ge 1.996 1.927 41.929", "Ge 5.848 5.774 41.934", "Si 1.954 5.732 41.933", "Si 5.806 1.885 41.929", "Si 3.920 1.890 43.331", "Si 0.071 5.738 43.336", "Ge 3.878 5.778 43.334", "Ge 0.029 1.931 43.333", "Ge 0.030 -0.036 44.737", "Ge 3.879 3.812 44.738", "Si 3.919 0.006 44.734", "Si 0.070 3.854 44.737", "Ge 1.999 -0.030 46.140", "Ge 5.848 3.819 46.141", "Si 5.804 0.010 46.137", "Si 1.955 3.858 46.138", "Ge 1.996 1.939 47.544", "Ge 5.845 5.789 47.543", "Si 1.956 5.745 47.540", "Si 5.805 1.895 47.541", "Si 3.921 1.904 48.943", "Si 0.071 5.754 48.942", "Ge 3.876 5.788 48.946", "Ge 0.027 1.938 48.946", "Ge 0.033 -0.027 50.355", "Ge 3.883 3.823 50.355", "Si 3.917 0.018 50.340", "Si 0.067 3.868 50.339", "Ge 2.005 -0.015 51.757", "Ge 5.855 3.835 51.757", "Si 5.797 0.019 51.742", "Si 1.948 3.869 51.742", "Ge 1.991 1.959 53.159", "Ge 5.841 5.809 53.159", "Si 1.957 5.752 53.144", "Si 5.807 1.902 53.144", "Si 3.926 1.938 54.549", "Si 0.077 5.788 54.549", "Ge 3.869 5.773 54.564", "Ge 0.019 1.923 54.564", "F 3.889 1.288 27.529"]}, "run_times": ["r²SCAN relaxation in our DFT code, 45 runs (160 to 321 atoms): 76 to 518 s each on 16 vCPUs (AMD EPYC, Intel Xeon).", "search of the dopant's sites with the learned potential PET-MAD (160 atoms): 384 s on 16 vCPUs (Intel Xeon).", "r²SCAN single point in our DFT code, 26 runs (2 to 161 atoms): 4 to 528 s each on 16 vCPUs (AMD EPYC).", "HSE06 single point in our DFT code, 5 runs (160 to 161 atoms): 185 to 266 s each on 32 vCPUs (AMD EPYC).", "HSE06 single point in our DFT code, 5 runs (160 to 161 atoms): 113 to 189 s each on 16 vCPUs (AMD EPYC).", "r²SCAN single point in our DFT code, 4 runs (320 to 321 atoms): 284 to 534 s each on 32 vCPUs (AMD EPYC).", "r²SCAN band edges of a bulk crystal in our DFT code, 4 runs (2 to 8 atoms): 4 to 14 s each on 16 vCPUs (AMD EPYC).", "HSE06 band edges of a bulk crystal in our DFT code, 2 runs (2 to 8 atoms): 6 to 22 s each on 16 vCPUs (AMD EPYC)."]}